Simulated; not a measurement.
{"formula": "RbAgMnCl4", "space_group": "P2_1/m", "property": "orbital make-up of the electronic states", "method": {"name": "r²SCAN+U+rVV10 (U = 1.7 eV on Mn), with Löwdin's projections of the states", "program": "our DFT code", "known_error": "In our tests on eleven compounds of Cr to Ni, VASP's U, which acts on other orbitals than our DFT code's, gave the d states 1 to 9 points more of the valence edge, in one made the lowest empty state another band's, and moved the d states' centre up by up to 0.4 eV and the anion's p down by up to 0.6 in the five where those were compared, while another choice of orbitals often changes a share by 10 to 60% of itself."}, "notes": ["Our DFT code projects the states on free atoms' orbitals, made orthogonal by Löwdin's method, and our own script averages over energy, so counts and shares are approximate.", "A shell's centre is the mean energy of the middle 80% of its filled states, over all its element's atoms, and its marks are the means around their 10% and 90% points. Its count includes its share of the bonds, so a formally empty shell has one too.", "Energies are from the valence-band top, and states are counted down to −12 eV, or −17 for Rb 4p and Cl 3p. A shell may have gaps between its marks, so its centre is a mean and needn't be a level. Weight in a distant band can pull a mark far out, and the centre too.", "The U lowers the filled states of the shell that it acts on and raises the empty ones, so these figures depend on its size.", "The shares of the highest filled and the lowest empty state are means over any states that are degenerate with them. Those within 0.3 eV can differ, since a flatter band nearby can outweigh that state.", "These states are calculated without spin–orbit coupling, which would split Rb 4p.", "The remaining notes are on the crystal's structure and ground state.", "In our tests on five chlorides and bromides, the gap in r²SCAN with a U was up to 1.5 eV too narrow.", "r²SCAN+U+rVV10 can choose the wrong magnetic order, or give one to a crystal that really has none."], "caution": "Some of these results are doubtful; see the notes after them.", "structure": {"cell": {"a": 6.255, "b": 6.993, "c": 8.875, "beta": 105.9}, "sites": [["Rb", "2e", 0.2614, 0.25, 0.442], ["Ag", "2e", 0.3279, 0.25, 0.9744], ["Mn", "2e", 0.729, 0.25, 0.829], ["Cl", "2e", 0.8486, 0.25, 0.6009], ["Cl", "2e", 0.9837, 0.25, 0.077], ["Cl", "4f", 0.4565, -0.0007, 0.7852]], "relaxed_in": "r²SCAN+U+rVV10 (U = 1.7 eV on Mn)", "starting_structure": "a calculated one from the Alexandria database"}, "values": {"filled_shells": {"Rb 4p": {"electrons_per_atom": 6.0, "centre_eV": -9.56, "lower_mark_eV": -9.6, "upper_mark_eV": -9.5}, "Ag 4d": {"electrons_per_atom": 9.9, "centre_eV": -1.71, "lower_mark_eV": -3.3, "upper_mark_eV": -0.4}, "Mn 3d": {"electrons_per_atom": 5.2, "centre_eV": -2.87, "lower_mark_eV": -4.1, "upper_mark_eV": -0.7}, "Cl 3p": {"electrons_per_atom": 5.7, "centre_eV": -2.42, "lower_mark_eV": -4.0, "upper_mark_eV": -0.7}}, "shares_within_0.3_eV_of_the_valence_band_top_percent": {"Cl 3p": 53, "Ag 4d": 36, "Mn 3d": 9, "the rest": 1}, "shares_within_0.3_eV_of_the_conduction_band_bottom_percent": {"Cl 3p": 10, "Mn 3d": 4, "the rest": 86}, "shares_of_the_highest_filled_state_percent": {"Cl 3p": 58, "Ag 4d": 36, "Mn 3d": 5, "the rest": 1}, "shares_of_the_lowest_empty_state_percent": {"Cl 3p": 7, "Mn 3d": 2, "the rest": 91}}, "ground_state": {"method": "r²SCAN+U+rVV10", "program": "our DFT code", "energy_above_hull_meV_per_atom": 73, "magnetic_order": "antiferromagnetic"}, "notes_on_the_results": {"notes": ["The highest energy at which Rb 4p holds most of the states is −9.49 eV, and the next band begins 4.90 eV above that.", "The rest of the states lies in shells that aren't named, such as most elements' outer s, or in no orbital, as between the atoms. At the conduction-band bottom it is so large that the named shells are a poor description. Most metals' empty p shells aren't projected on, so their neighbours' counts and shares take in part of that weight."]}, "run_times": {"this_property": ["Our DFT code, r²SCAN+U+rVV10 single point with density of states (14 atoms, 48 k-points, 504-point k-mesh for the density of states, spin-polarised): 3.2 min on 16 vCPUs (Intel Xeon)."]}}